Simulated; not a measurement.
{"formula": "YVFe11", "space_group": "Imm2", "property": "orbital make-up of the electronic states", "method": {"name": "r²SCAN, with Löwdin's projections of the states", "program": "our DFT code", "known_error": "In our tests on 61 crystals, our DFT code and VASP agreed within 0.05 eV on a centre and 1 point on a share nine times in ten, but another choice of orbitals often changes a share by 10 to 60% of itself, and typically moves a centre by 0.1 eV, or by 0.3 for an early metal's d and 0.7 for a metal's p."}, "notes": ["Our DFT code projects the states on free atoms' orbitals, made orthogonal by Löwdin's method, and our own script averages over energy, so counts and shares are approximate.", "A shell's centre is the mean energy of the middle 80% of its filled states, over all its element's atoms, and its marks are the means around their 10% and 90% points. Its count includes its share of the bonds, so a formally empty shell has one too.", "Energies are from the Fermi level, and states are counted down to −12 eV, or −17 for Y 4d and V 3d. A shell may have gaps between its marks, so its centre is a mean and needn't be a level. Weight in a distant band can pull a mark far out, and the centre too.", "Densities of states are of both spins, and are converged to about 5%, except beside narrow peaks and in dips. Those at the Fermi level are averaged over about 0.1 eV, so beside a steep edge they take in its tail.", "The rest of the states lies in shells that aren't named, such as most elements' outer s, or in no orbital, as between the atoms. Most metals' empty p shells aren't projected on, so their neighbours' counts and shares take in part of that weight.", "The d shell of Y is wide enough to take in part of the neighbours' states, so its weight in the filled states and at the Fermi level can be too high.", "The remaining notes are on the crystal's structure and ground state.", "r²SCAN puts the magnetic metals Cr, Fe and Co too low in energy beside many of their compounds, so one that has been made can seem unstable, most of all where that element is among its competing phases.", "r²SCAN can give a metal moments that are too large, or that the real one lacks, and can choose the wrong order."], "structure": {"cell": {"a": 4.804, "b": 8.451, "c": 8.524}, "sites": [["Y", "2a", 0, 0, 0], ["V", "2a", 0, 0, 0.3712], ["Fe", "2a", 0, 0, 0.645], ["Fe", "2b", 0, 0.5, 0.2743], ["Fe", "2b", 0, 0.5, 0.7352], ["Fe", "4d", 0, 0.288, 0.5081], ["Fe", "4d", 0, 0.3561, 0.0082], ["Fe", "8e", 0.2513, 0.2511, 0.2555]], "relaxed_in": "r²SCAN", "starting_structure": "a calculated one from the Materials Project"}, "values": {"filled_shells": {"Y 4d": {"electrons_per_atom": 2.4, "centre_eV": -2.33, "lower_mark_eV": -4.8, "upper_mark_eV": -0.6}, "V 3d": {"electrons_per_atom": 3.9, "centre_eV": -2.2, "lower_mark_eV": -3.9, "upper_mark_eV": -0.8}, "Fe 3d": {"electrons_per_atom": 6.8, "centre_eV": -2.49, "lower_mark_eV": -4.4, "upper_mark_eV": -0.8}}, "states_at_the_fermi_level_per_eV_per_atom": 0.43, "mean_states_per_eV_per_atom_in_ranges_from_the_fermi_level": {"−1.5 to 0 eV": 1.27, "−0.3 to 0 eV": 0.61, "0 to 0.3 eV": 0.48, "0 to 1.5 eV": 0.73}, "shares_at_the_fermi_level_percent": {"Fe 3d": 66, "V 3d": 7, "Y 4d": 5, "the rest": 22}, "states_at_the_fermi_level_per_eV_per_atom_of_its_element": {"Y 4d": 0.26, "V 3d": 0.4, "Fe 3d": 0.34}}, "ground_state": {"method": "r²SCAN", "program": "our DFT code", "energy_above_hull_meV_per_atom": 27, "magnetic_order": "ferrimagnetic"}, "notes_on_the_results": {"notes": ["Within 1.5 eV of the Fermi level the density of states, per eV and atom and averaged over about 0.1 eV, is highest (1.87) at the lower end of that range. Within 1.5 eV of the Fermi level it is lowest (0.41) at +0.05 eV."]}, "run_times": {"this_property": ["Our DFT code, r²SCAN single point with density of states (13 atoms, 9×9×9 k-mesh, 16×16×16 k-mesh for the density of states, spin-polarised): 6.5 min on 16 vCPUs (AMD EPYC)."]}}